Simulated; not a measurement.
{"formula": "ZnSeO3", "space_group": "Pnma", "property": "point defect", "of": {"defect": "interstitial O"}, "method": {"name": "DD-RSH-CAM supercell at one k-point, with the atoms held where r²SCAN left them after a search in PBEsol, and corrected for its size", "program": "VASP 6.6.1, with our DFT code for the band gap and the permittivities, and pydefect 0.10.1 for the correction"}, "notes": ["Charges from 0 to −2 were calculated, in a supercell of 80 atoms whose images lie 10.1 Å apart. There, at one mean-value k-point, away from Γ, VASP relaxed nine defect structures with PBEsol, and then, with r²SCAN, the best at each charge that the defect held. A relaxation stops, often at its first step in the second functional, once it is predicted to gain under 4 meV more in the first or 8 meV in the second, and that gain is counted. One that runs out of steps may have up to 50 meV left. The size correction (after Kumagai and Oba) uses a static permittivity of 10 to 21 by axis.", "VASP then ran DD-RSH-CAM on four of the defect's structures and on the perfect cell, with the atoms held. Those are the states that were stable in r²SCAN or might become so, and the hybrid hasn't tested any other charge. The valence-band top is the perfect cell's highest level, moved by r²SCAN's step from its k-point to the true top, and the gap of 6.3 eV is DD-RSH-CAM's by our DFT code. DD-RSH-CAM's share of exact exchange falls from 100% at short range to 24% at long range, which is the inverse of the crystal's electronic permittivity, and is half way between at 0.3 Å.", "Only its likeliest places were calculated, so a lower one may have been missed. Only the nearest neighbours are listed, so longer bonds may be left out.", "In our tests on nine oxides of Zn, Cd or main-group metals, DD-RSH-CAM's gap was always wider than the measured one, by 0.7 eV on average. So this gap may be too wide, and levels may lie nearer one edge or both than is given.", "The remaining notes are on the crystal's structure and ground state.", "A real form can lie above another if it is made at high pressure or temperature. DFT can also misrank two forms, as r²SCAN puts rutile above anatase, and hcp Co above bcc.", "The gap in r²SCAN is typically 20 to 30% too narrow, by our tests."], "caution": "Some of these results are doubtful; see the notes after them.", "structure": {"cell": {"a": 5.929, "b": 7.661, "c": 5.046}, "sites": [["Zn", "4a", 0, 0, 0], ["Se", "4c", 0.0271, 0.25, 0.484], ["O", "4c", 0.0743, 0.25, 0.8203], ["O", "8d", 0.1878, 0.0777, 0.3679]], "relaxed_in": "r²SCAN", "starting_structure": "a calculated one from the Materials Project"}, "values": {"host_band_gap_eV": 6.33, "stable_charges": [0, -2], "further_charges_may_be_stable": true, "transition_levels": [{"charges": "0/-2", "above_valence_band_eV": 3.96, "below_conduction_band_eV": 2.37}]}, "ground_state": {"method": "r²SCAN", "program": "our DFT code", "energy_above_hull_meV_per_atom": 44, "magnetic_order": "none"}, "notes_on_the_results": {"notes": ["As the Fermi level rises through the gap, the defect's charge goes from 0 to −2. (0/−2) lies 3.96 eV above the valence-band top and 2.37 eV below the conduction-band bottom. It takes more than one electron at once (negative U), and there the charge −1 lies 0.37 eV higher. No positive state was found to be stable in the gap.", "Counting from the valence-band top, the study from r²SCAN's energies, in HSE06's gap of 5.2 eV, has (0/−2) at 2.77 eV. That puts (0/−2) 2.41 eV below HSE06's conduction-band bottom.", "At a charge of −2, it has 1 Se at 1.65 Å, and one O atom has moved 1.1 Å away from it. At a charge of 0, it has 1 Se at 1.61 Å.", "At a charge of −2, DD-RSH-CAM leaves a force of 3.2 eV/Å, net of any in the perfect cell, on an atom, so that state might gain up to some tenths of an eV by relaxing.", "No run was made at a positive charge, since the search stops where PBEsol shows no level of the defect's own for more holes, so such a state isn't ruled out.", "The remaining notes are on the crystal's structure and ground state.", "The crystal lies 44 meV per atom above another structure of this formula, a measured one (COD 9017370) in space group Pbca."], "on_the_method": {"known_error": "This sort of defect wasn't checked systematically, but donors' levels deeper than 0.1 eV were 0.4 eV from measured ones on average, and anion vacancies' 0.2 eV."}}, "run_times": {"this_property": ["Our DFT code, r²SCAN DFPT permittivity and Born charges with their ground state (20 atoms, 54 k-points, further k-points of its own for the field's response): 12 s on 16 vCPUs (AMD EPYC).", "Our DFT code, RPA@r²SCAN dielectric matrix at one q-point with its ground state (20 atoms, 2 k-points, 956 empty bands, 150 eV screening cutoff): 16 s on 16 vCPUs (Intel Xeon).", "Our DFT code, DD-RSH-CAM single point (20 atoms, 24 k-points): 48 s on 16 vCPUs (Intel Xeon).", "Our DFT code, DD-RSH-CAM's screened stand-in single point with band energies (20 atoms, 24 k-points, bands at 3 k-points): 94 s on 16 vCPUs (Intel Xeon).", "Our DFT code, r²SCAN single point (20 atoms, 54 k-points): 9 s on 4 vCPUs (Intel Xeon 6975P-C).", "Our DFT code, HSE06 single point with band energies (20 atoms, 24 k-points, bands at 3 k-points): 77 s on 16 vCPUs (Intel Xeon).", "Our DFT code, r²SCAN single point with band energies (20 atoms, 96 k-points, bands at 4 k-points): 12 s on 4 vCPUs (Intel Xeon).", "Our DFT code, r²SCAN DFPT Γ-point phonons, permittivity and Born charges with their ground state (20 atoms, 54 k-points, further k-points of its own for the field's response): 56 s on 16 vCPUs (AMD EPYC).", "pydefect, finite-size charge corrections, 16 runs: 2 to 6 s each on 4 vCPUs (AMD EPYC), summing to 43 s.", "Its runs, timed or not, include those on the perfect crystal, and the semilocal search for the defect's structures."]}}